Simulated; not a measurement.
{"formula": "Sc2NbRu3", "space_group": "Cmmm", "property": "relaxed structure and formation energy", "method": {"name": "r²SCAN", "program": "dft", "known_error": "On alloys and other crystals with few anions or none in our tests, it missed measured formation enthalpies by 0.05 eV per atom and volumes by 1.5% on average. Its competing phases and elements may have used one too. Put on one zero, their energies agreed within 0.13 meV per atom in nine of ten, but about one magnetic run in fifty ended in another state."}, "notes": ["A learned potential took the relaxation's first steps, and DFT finished it. No distortion of lower symmetry was looked for, except any that an order of spins or orbitals brings, so the crystal may be unstable against one.", "The hull is built from a list of measured and predicted phases of these elements, in the same method. Most of those were relaxed by a learned potential and then loosely by DFT, which in a few left the potential's cell as it was.", "In our tests the cohesive energies of 22 transition metals missed by 0.4 eV per atom on average, and a compound carries its elements' errors in proportion.", "The states at the Fermi level are averaged over about 0.1 eV.", "A label such as Ru1 counts that element's sites, in the structure's order."], "structure": {"cell": {"a": 4.526, "b": 13.469, "c": 3.172}, "sites": [["Sc", "4i", 0, 0.3319, 0], ["Nb", "2a", 0, 0, 0], ["Ru", "2c", 0.5, 0, 0.5], ["Ru", "4j", 0, 0.1587, 0.5]], "relaxed_in": "r²SCAN", "before_relaxation": {"source": "a calculated one from the Alexandria database", "space_group": "Cmmm", "cell": {"a": 4.547, "b": 13.534, "c": 3.191}, "sites": [["Sc", "4i", 0, 0.3319, 0], ["Nb", "2a", 0, 0, 0], ["Ru", "2c", 0.5, 0, 0.5], ["Ru", "4j", 0, 0.1595, 0.5]]}}, "values": {"formation_energy_eV_per_atom": -0.624, "energy_above_hull_meV_per_atom": 7, "cohesive_energy_eV_per_atom": 6.19, "band_gap_eV": 0.0, "states_at_fermi_level_per_eV_per_atom": 0.28, "unenhanced_sommerfeld_coefficient_mJ_per_K2_per_mol_of_atoms": 0.66, "density_g_per_cm3": 8.35, "volume_Å3_per_atom": 16.11, "magnetic_order": "none", "dimensions_of_bonding": 3, "is_polar": false, "nearest_neighbours_Å": {"Nb–Ru": 2.66, "Sc–Ru": 2.76}, "neighbours": {"Sc": "8 Ru (2 at 2.76, 4 at 2.77 and 2 at 2.82 Å), 4 Sc (2 at 3.16 and 2 at 3.17 Å) and 2 Nb at 3.20 Å", "Nb": "8 Ru (4 at 2.66 and 4 at 2.76 Å), 2 Nb at 3.17 Å and 4 Sc at 3.20 Å", "Ru1": "4 Nb at 2.76 Å, 4 Sc at 2.76 Å and 6 Ru (4 at 3.11 and 2 at 3.17 Å)", "Ru2": "2 Nb at 2.66 Å, 6 Sc (4 at 2.77 and 2 at 2.82 Å) and 4 Ru (2 at 3.11 and 2 at 3.17 Å)"}, "lowest_mixture_of_other_formulas": [{"formula": "Sc3NbRu4", "space_group": "I4/mmm", "share_of_atoms": 0.667, "formation_energy_eV_per_atom": -0.622, "structure_is_from": "Alexandria"}, {"formula": "ScNbRu2", "space_group": "Fm-3m", "share_of_atoms": 0.333, "formation_energy_eV_per_atom": -0.595, "structure_is_from": "the Materials Project"}], "energy_above_that_mixture_meV_per_atom": -11}, "notes_on_the_results": {"notes": ["The formation energy is relative to hcp Sc (ferromagnetic in r²SCAN, unlike the real metal; the moments lower it by about 40 meV per atom), bcc Nb and hcp Ru.", "The crystal lies 7 meV per atom above another structure of this formula, one built by analogy with a form of Sc₂NbOs₃, in space group Cmmm too but with its atoms arranged differently. That structure has a formation energy of −0.630 eV per atom and 16.1 Å³ per atom, and is listed with 12 atoms in its primitive cell. On its own mesh of k-points, that structure's gap is zero in r²SCAN.", "The relaxed crystal is itself among the listed phases, one from Alexandria.", "No lower state came from starting with parallel spins."]}, "run_times": {"relaxation_and_ground_state": ["The learned potential PET-MAD, first guess at the structure, which DFT may not use (6 atoms): 11 s on 4 vCPUs (AMD EPYC).", "r²SCAN single point, 5 runs (6 atoms): from 8 s (336 k-points, light settings) to 15 s (936 k-points) on 4 vCPUs (AMD EPYC), summing to 60 s.", "r²SCAN relaxation (6 atoms, 384 k-points, 5 steps): 27 s on 4 vCPUs (AMD EPYC).", "r²SCAN relaxation (6 atoms, 936 k-points, 4 steps): 17 s on 16 vCPUs (AMD EPYC).", "r²SCAN single point with band energies (6 atoms, 432 k-points, bands at 359 k-points): 14 s on 16 vCPUs (AMD EPYC).", "Together these used 15 vCPU-minutes."]}}